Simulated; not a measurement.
{"formula": "Mn2NiPd9", "space_group": "P4/mmm", "property": "magnetic ground state among collinear orders", "method": {"name": "r²SCAN", "program": "dft", "known_error": "On metals of V to Ni other than oxides and halides in our tests, it told rightly whether a magnet has a net moment or is an antiferromagnet in 82 of 96, made strong magnets' net moments 14% too large on average, and gave moments to 13 of 22 that have no magnetic order. Its competing phases and elements may have used any of our builds. Put on one zero, their energies agreed within 0.13 meV per atom in nine of ten, but about one magnetic run in fifty ended in another state."}, "notes": ["The moments are spins alone, and a site's is that within a sphere whose radius is about 0.4 of its atom's shortest bond.", "A label such as Pd1 counts that element's sites, in the structure's order.", "Moments that are too large can reverse the polarisation's sign, as they do in iron.", "In our tests r²SCAN made most magnetic metals' net moments too large, a few by over half. A weak moment can be several times too large, and even a large one may not be real."], "caution": "Some of these results are doubtful; see the notes after them.", "structure": {"cell": {"a": 3.878, "c": 11.652}, "sites": [["Mn", "2g", 0, 0, 0.3319], ["Ni", "1a", 0, 0, 0], ["Pd", "1c", 0.5, 0.5, 0], ["Pd", "2e", 0, 0.5, 0.5], ["Pd", "2h", 0.5, 0.5, 0.331], ["Pd", "4i", 0, 0.5, 0.1622]], "relaxed_in": "r²SCAN", "starting_structure": "a calculated one from the Alexandria database"}, "values": {"magnetic_order": "ferromagnetic", "kind_of_order_is_decided_in_this_method": true, "net_moment_μB_per_formula_unit": 12.11, "magnetisation_T": 0.81, "site_moments_μB": {"Mn": 4.18, "Ni": 1.17, "Pd1": 0.33, "Pd2": 0.26, "Pd3": 0.28, "Pd4": 0.31}, "spin_polarisation_at_fermi_level_percent": -45, "list_of_orders": [{"order": "parallel spins", "energy_meV_per_magnetic_atom": 0}, {"order": "spins opposed in none of the Mn–Mn pairs at 3.88 Å, none at 3.92 Å and all at 7.75 Å", "energy_meV_per_magnetic_atom": 12.6}, {"order": "spins opposed in none of the Mn–Mn pairs at 3.88 Å, all at 3.92 Å and none at 7.75 Å", "energy_meV_per_magnetic_atom": 15.8}, {"order": "spins opposed in none of the Mn–Mn pairs at 3.88 Å, all at 3.92 Å and all at 7.75 Å", "energy_meV_per_magnetic_atom": 15.8}, {"order": "spins opposed in all of the Mn–Mn pairs at 3.88 Å, none at 3.92 Å and none at 7.75 Å", "energy_meV_per_magnetic_atom": 27}]}, "ground_state": {"method": "r²SCAN", "program": "dft", "energy_above_hull_meV_per_atom": 22}, "notes_on_the_results": {"notes": ["By their coarse meshes of k-points, the list's energies can be several meV off.", "The polarisation is averaged over about 0.1 eV, and is negative since it favours the minority spin.", "This is the lowest state found from 18 collinear starts. The list's distances and energies, per Mn or Ni atom, are from rougher runs with fewer k-points, on the structure relaxed from parallel spins. With the two compared states relaxed and with the full k-points, the best other state lies 11.8 meV per Mn or Ni atom higher. The list leaves out further states, from +17.2 up.", "In its magnetic order, a distortion shifts atoms by up to 0.02 Å, which is averaged out in the structure that is given.", "The search for the ground state has two passes, and its times and messages cover both. That descent is used where it ends clearly lower. The competing phases had no such descent, so a magnetic one may have a lower state too, which would raise the crystal against it. Other runs, those with parallel spins too, may have ended in higher fillings of the orbitals with no warning, so the differences between the magnetic orders can be off either way.", "The filling of the orbitals can lower the symmetry, and so split sites and k-points that would be equivalent. The space group, polarity and names of k-points here are those of the structure with any slight distortion averaged out. To within 0.01 Å, the relaxed atoms themselves have the space group P2/m."]}}